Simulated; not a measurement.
{"formula": "CaZn2Si2O7·H2O", "space_group": "Aea2", "property": "electronic permittivity and Born charges", "method": {"name": "HSE06 perturbation theory, with the ions held, on the structure from r²SCAN", "program": "dft", "known_error": "In our tests of HSE06 on 19 crystals without moments, the electronic permittivity was typically 2% from the measured one, and at worst 35% too low, but no tested crystal was molecular or hydrogen-bonded."}, "notes": ["The indices and the reflectance, at normal incidence, hold well below the gap and above the vibrations, and the polarisability is by Clausius and Mossotti's relation. A single permittivity is a mean over directions, and the single index and the reflectance follow from the mean electronic permittivity. The principal indices are listed lowest first, and the birefringence is their spread.", "Tensors have x along a and y in the plane of a and b, and a Born tensor is that of the atom at its site's listed position, with a row for each direction of the field. An element's sites are numbered in the structure's order.", "The structure's stability wasn't tested in HSE06.", "The remaining notes are on the crystal's structure and ground state.", "The gap in r²SCAN is typically 20 to 30% too narrow, by our tests."], "structure": {"cell": {"a": 12.492, "b": 6.292, "c": 8.537}, "sites": [["Ca", "4a", 0, 0, 0], ["Zn", "8b", 0.2472, 0.2421, 0.3824], ["H", "8b", 0.0469, 0.421, 0.8392], ["Si", "8b", 0.1183, 0.0038, 0.6227], ["O", "4a", 0, 0, 0.2684], ["O", "4a", 0, 0, 0.7133], ["O", "8b", 0.122, 0.3014, 0.0042], ["O", "8b", 0.128, 0.2243, 0.5272], ["O", "8b", 0.2069, 0.4936, 0.2628]], "relaxed_in": "r²SCAN", "starting_structure": "a measured one from the Crystallography Open Database"}, "values": {"electronic_permittivity": 2.73, "refractive_index": 1.65, "principal_refractive_indices": [1.647, 1.651, 1.657], "birefringence": 0.01, "reflectance_below_the_gap": 0.06, "electronic_polarisability_Å3_per_formula_unit": 14.6, "electronic_permittivity_tensor": [[2.73, 0, 0], [0, 2.71, 0], [0, 0, 2.75]], "born_charges_e": [{"site": "Ca", "mean": 2.47, "tensor": [[2.35, -0.06, 0], [-0.04, 2.69, 0], [0, 0, 2.38]]}, {"site": "Zn", "mean": 2.05, "tensor": [[2.05, -0.15, -0.04], [0.02, 2.07, 0.01], [-0.05, 0.03, 2.04]]}, {"site": "H", "mean": 0.58, "tensor": [[0.61, -0.15, 0.29], [-0.12, 0.47, -0.13], [0.31, -0.2, 0.65]]}, {"site": "Si", "mean": 3.08, "tensor": [[3.11, 0.08, -0.09], [0.08, 2.86, 0.01], [0.35, 0.01, 3.26]]}, {"site": "O1", "mean": -1.17, "tensor": [[-1.1, 0.18, 0], [0.12, -0.99, 0], [0, 0, -1.42]]}, {"site": "O2", "mean": -1.86, "tensor": [[-2.71, -0.06, 0], [-0.08, -1.11, 0], [0, 0, -1.76]]}, {"site": "O3", "mean": -1.84, "tensor": [[-1.75, 0.09, 0.15], [0.05, -1.94, -0.42], [0.08, -0.43, -1.83]]}, {"site": "O4", "mean": -1.77, "tensor": [[-1.69, -0.02, 0.28], [-0.01, -1.98, 0.46], [0.2, 0.42, -1.65]]}, {"site": "O5", "mean": -1.82, "tensor": [[-1.61, 0.03, -0.6], [0, -1.78, 0.02], [-0.7, 0.04, -2.07]]}]}, "measured": ["Measured on CaZn2Si2O7(H2O) (junitoite): refractive index 1.664 (at 589 nm)."], "ground_state": {"method": "r²SCAN", "program": "dft", "energy_above_hull_meV_per_atom": 2, "magnetic_order": "none"}, "run_times": {"this_property": ["HSE06 single point (30 atoms, 8 k-points): 17 s on 16 vCPUs (AMD EPYC).", "HSE06 DFPT permittivity and Born charges with their ground state (30 atoms, 8 k-points, further k-points of its own for the field's response): 72 s on 16 vCPUs (AMD EPYC).", "Together these used 24 vCPU-minutes."]}}